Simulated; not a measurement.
{"material": "amorphous SiO₂/largely crystalline HfO₂ with an oxide layer of 75% Ce and 25% Sr", "family": "dipole layers between amorphous silica and largely crystalline hafnia", "design": {"dopant": "Sr", "codopant": "Ce", "share": 75}, "added_cations_1e14_per_cm2": {"Ce": 5.44, "Sr": 1.81}, "method": "Learned potentials made this structure. NEP89 quenched the two films, and PET-MAD relaxed them, and then, with every mass set to 25 u, melted the middle of the stack at 5000 K, held it at 3200 K for 4.5 ps, cooled it to 1400 K in 9 ps and then to 100 K, and relaxed it. r²SCAN at 500 eV (PAW, Γ point, dipole correction) then relaxed it for up to 12 steps, towards 0.12 eV/Å. Atoms tagged 0 stayed where the potentials put them, and those tagged 2 moved as one body. The undoped stacks' and crystalline oxides' values were calculated beforehand in the DFT code, with the same PAW files. A threshold shift is the vacuum step of a blank, which is the same stack with a layer of HfO₂, less this stack's.", "check_against_measurements": "This method missed its check: for six elements, differences between mean shifts were 0.32 V off, where 0.25 was allowed and predicting no change gives 0.44. That supports a large change's direction, and not its size. The other quantities are unchecked. No measured shift was compared for Ce. Measured with Sr alone, in other stacks: the most negative of five caps of unknown dose (Kirsch et al., Applied Physics Letters, 2008), whose shifts were 0.25 to 0.6 V in size (Sivasubramani et al., VLSI Symposium 2007).", "limits": "There is no silicon channel, gate metal or fixed charge, and the layer was put at the interface by hand. The potentials have no explicit long-range electrostatics. PET-MAD's energies favour large dipoles more than r²SCAN's do, so it probably exaggerates differences between layers. The slab's free faces can set its gap. The melt's height is fixed by an assumed volume for each oxide, which the added thickness mostly repeats.", "note": "This is one small glass. Its step scatters from glass to glass by 0.6 to 1.2 V, depending on the layer, so only the mean of many is a prediction. A state's shares are as the DFT code divides it among the atoms, and another division would give other shares.", "zero_of_the_shifts": "The blank only adds HfO₂ to HfO₂, which should shift nothing, yet its vacuum step lies 0.26 ± 0.05 V from that of the stack with no layer, for an unknown cause. So the zero of these shifts is unsure by about that much, and those from the blank were mostly more negative than the measured ones.", "threshold_shift_of_all_cells_V": {"mean": -0.599, "standard_error": 0.063, "cells": 122, "mean_from_the_stack_with_no_layer": -0.347}, "r2SCAN": {"vacuum_step_hafnia_less_silica_eV": -1.458, "slab_gap_eV": 1.056, "highest_filled_state_shares": {"O": 0.95, "Si": 0.04, "Hf": 0.0, "Sr": 0.01, "Ce": 0.0}, "lowest_empty_state_shares": {"O": 0.03, "Si": 0.0, "Hf": 0.0, "Sr": 0.0, "Ce": 0.97}, "threshold_shift_V": -0.545, "largest_force_left_eV_per_angstrom": 0.071, "dopants": {"Ce": {"effective_coordination_number": 5.76, "oxygen_bond_angstrom": 2.268, "share_of_its_oxygens_on_Si": 0.43, "share_of_its_oxygens_on_Hf": 0.54}, "Sr": {"effective_coordination_number": 4.8, "oxygen_bond_angstrom": 2.543, "share_of_its_oxygens_on_Si": 0.9, "share_of_its_oxygens_on_Hf": 0.0}}, "Si_O_Si_bridges": 40, "oxygens_on_one_Si": 16, "O_O_bonds": 0}, "structure_from_the_learned_potentials": {"cell_angstrom": [10.5, 10.5, 30.0], "elements": "O O Si O Si Si Si O O O O Si O O O O O O O Si O Si O Si O Si Si O O Si O Si O O O O O Si O O Si O Si Si O O Si O O O O Si Si O O O Si O Si O O O O O O O O Si O Si Si O Hf O O Hf O Hf O O Hf O Hf O O O O O Hf Hf O O Hf O O O O Hf O O Hf O O O O O O O Hf Hf O O O O Hf O Hf O Hf Hf O O Hf Hf Hf O O Hf O O Hf O Hf O O O O Hf O Hf O O O O O O O Sr Ce O Ce O O Ce Sr O O O O Ce O Ce O O Ce O", "tags": "0111000110110110100101010110110110111100010001011111101100011000100111012211111112222121122112112121121111221221212222211222112122222111221121211111111111111111111111", "positions_angstrom": [[1.367, 3.552, 9.205], [9.103, 4.868, 13.103], [6.868, 4.968, 9.774], [5.556, 7.78, 16.804], [2.68, 0.043, 7.41], [1.785, 3.06, 7.709], [7.221, 2.867, 6.094], [4.532, 9.914, 12.729], [10.057, 7.804, 11.674], [1.906, 1.447, 7.642], [6.441, 0.671, 11.356], [3.974, 8.455, 12.383], [5.672, 4.278, 8.797], [9.249, 6.85, 15.35], [6.882, 8.632, 11.642], [3.459, 10.0, 8.756], [1.429, 4.036, 21.141], [0.466, 3.497, 6.784], [2.461, 7.602, 8.736], [2.06, 9.14, 14.398], [6.526, 1.433, 5.693], [4.457, 3.913, 15.502], [8.234, 2.994, 7.446], [7.336, 9.883, 10.796], [9.153, 5.465, 6.716], [5.848, 6.056, 12.343], [9.087, 1.769, 13.878], [6.089, 9.77, 6.927], [8.947, 10.149, 11.074], [5.332, 0.831, 12.531], [8.081, 5.749, 9.034], [10.302, 9.229, 10.989], [3.335, 4.074, 19.16], [5.876, 3.805, 6.307], [1.608, 1.844, 11.497], [3.152, 8.905, 15.59], [6.966, 6.301, 13.478], [1.41, 3.326, 10.84], [10.291, 7.312, 8.029], [7.688, 7.738, 7.504], [4.943, 3.433, 7.618], [8.364, 0.444, 14.402], [8.811, 6.591, 7.837], [9.366, 3.856, 6.564], [3.839, 0.305, 6.262], [3.634, 8.373, 10.843], [5.399, 0.698, 6.659], [2.634, 4.128, 11.642], [0.186, 1.651, 13.684], [6.168, 6.061, 10.749], [4.719, 7.115, 12.802], [6.39, 9.02, 17.387], [8.926, 3.836, 11.87], [5.242, 8.067, 8.717], [7.74, 3.997, 10.766], [2.535, 8.202, 13.152], [3.756, 8.474, 9.288], [8.5, 3.417, 5.174], [6.584, 8.789, 8.094], [4.334, 2.072, 12.123], [10.47, 3.95, 11.255], [1.533, 9.385, 7.114], [3.312, 3.668, 7.407], [7.314, 9.8, 9.143], [3.525, 3.644, 14.152], [0.505, 9.265, 9.506], [5.182, 1.82, 7.849], [1.224, 0.863, 12.751], [8.58, 2.369, 12.465], [3.924, 3.58, 12.57], [1.046, 8.33, 8.292], [0.79, 10.022, 12.02], [8.422, 9.596, 23.291], [4.924, 0.531, 24.818], [8.449, 6.748, 20.907], [1.438, 10.49, 19.418], [10.098, 9.289, 19.124], [3.631, 7.198, 16.778], [0.563, 8.711, 14.778], [4.959, 9.326, 21.15], [10.271, 2.699, 20.747], [10.169, 5.464, 23.01], [1.417, 4.344, 23.295], [3.172, 0.208, 23.007], [3.17, 5.455, 23.0], [6.663, 6.446, 19.151], [10.172, 0.213, 22.999], [9.891, 6.679, 18.819], [5.01, 5.253, 19.572], [6.672, 6.931, 24.392], [1.42, 0.53, 24.82], [8.762, 2.866, 15.083], [4.863, 0.101, 19.516], [1.417, 2.972, 24.77], [3.633, 6.652, 18.752], [3.151, 1.239, 18.91], [4.917, 2.973, 24.773], [8.33, 5.247, 19.318], [3.169, 2.929, 22.813], [4.355, 2.552, 16.401], [6.68, 2.624, 20.737], [8.419, 5.783, 24.826], [1.39, 9.291, 21.123], [1.484, 1.508, 20.868], [1.449, 6.846, 20.548], [10.288, 1.35, 19.053], [10.17, 8.186, 22.813], [6.671, 8.185, 22.809], [6.711, 7.854, 20.708], [10.171, 6.934, 24.398], [4.921, 5.782, 24.815], [4.904, 6.755, 20.985], [10.172, 2.937, 22.812], [8.379, 4.069, 21.124], [3.172, 6.928, 24.388], [3.171, 8.181, 22.804], [10.172, 1.68, 24.393], [6.673, 0.212, 23.002], [6.672, 1.678, 24.397], [3.118, 2.74, 20.666], [8.526, 1.553, 20.861], [8.422, 0.53, 24.819], [1.421, 9.595, 23.291], [3.171, 1.678, 24.398], [10.11, 7.897, 20.626], [4.935, 4.061, 21.209], [8.42, 8.225, 24.765], [3.202, 7.9, 20.68], [4.92, 8.223, 24.762], [8.423, 2.972, 24.767], [4.92, 4.34, 23.294], [6.672, 5.46, 23.003], [8.421, 4.347, 23.297], [3.221, 9.248, 19.22], [6.63, 1.096, 19.361], [8.35, 9.324, 21.019], [1.423, 8.224, 24.764], [4.922, 9.594, 23.291], [4.799, 1.568, 20.924], [8.506, 0.273, 19.296], [1.423, 5.782, 24.821], [7.931, 9.165, 16.934], [6.666, 2.933, 22.816], [6.45, 9.075, 19.052], [6.59, 3.928, 19.209], [8.444, 4.685, 17.247], [3.972, 5.361, 16.105], [8.315, 8.549, 13.526], [6.769, 1.509, 15.897], [1.59, 7.142, 17.122], [10.025, 2.917, 17.123], [5.177, 4.565, 12.455], [0.903, 4.508, 17.031], [2.892, 0.847, 16.516], [0.627, 6.283, 13.034], [6.083, 3.918, 15.27], [1.346, 2.042, 16.311], [5.817, 1.172, 14.05], [5.431, 10.394, 17.199], [10.255, 8.205, 16.884], [10.078, 3.978, 19.202], [7.956, 5.186, 15.136], [2.234, 0.251, 13.948], [8.268, 1.407, 17.415], [1.429, 5.399, 18.796], [1.364, 10.091, 17.397]]}, "structure_after_r2SCAN": {"cell_angstrom": [10.5, 10.5, 30.0], "elements": "O O Si O Si Si Si O O O O Si O O O O O O O Si O Si O Si O Si Si O O Si O Si O O O O O Si O O Si O Si Si O O Si O O O O Si Si O O O Si O Si O O O O O O O O Si O Si Si O Hf O O Hf O Hf O O Hf O Hf O O O O O Hf Hf O O Hf O O O O Hf O O Hf O O O O O O O Hf Hf O O O O Hf O Hf O Hf Hf O O Hf Hf Hf O O Hf O O Hf O Hf O O O O Hf O Hf O O O O O O O Sr Ce O Ce O O Ce Sr O O O O Ce O Ce O O Ce O", "tags": "0111000110110110100101010110110110111100010001011111101100011000100111012211111112222121122112112121121111221221212222211222112122222111221121211111111111111111111111", "positions_angstrom": [[1.367, 3.552, 9.205], [9.082, 4.794, 13.069], [6.833, 5.002, 9.752], [5.476, 7.703, 16.538], [2.68, 0.043, 7.41], [1.785, 3.06, 7.709], [7.221, 2.867, 6.094], [4.434, 9.934, 12.684], [9.976, 7.761, 11.59], [1.906, 1.447, 7.642], [6.373, 0.678, 11.315], [3.945, 8.444, 12.367], [5.672, 4.278, 8.797], [9.171, 6.827, 15.25], [6.784, 8.645, 11.608], [3.459, 10.0, 8.756], [1.334, 3.894, 20.878], [0.466, 3.497, 6.784], [2.461, 7.602, 8.736], [1.955, 9.101, 14.275], [6.526, 1.433, 5.693], [4.359, 3.858, 15.413], [8.234, 2.994, 7.446], [7.283, 9.893, 10.784], [9.153, 5.465, 6.716], [5.771, 6.056, 12.282], [8.922, 1.681, 13.754], [6.089, 9.77, 6.927], [8.895, 10.129, 11.087], [5.231, 0.848, 12.452], [8.081, 5.749, 9.034], [10.242, 9.2, 10.952], [3.222, 3.958, 18.911], [5.876, 3.805, 6.307], [1.496, 1.836, 11.487], [3.047, 8.868, 15.464], [6.947, 6.25, 13.36], [1.336, 3.315, 10.82], [10.291, 7.312, 8.029], [7.688, 7.738, 7.504], [4.943, 3.433, 7.618], [8.155, 0.381, 14.262], [8.811, 6.591, 7.837], [9.366, 3.856, 6.564], [3.839, 0.305, 6.262], [3.65, 8.315, 10.829], [5.399, 0.698, 6.659], [2.534, 4.131, 11.624], [0.029, 1.537, 13.659], [6.088, 6.095, 10.693], [4.696, 7.127, 12.847], [6.303, 8.932, 17.15], [8.866, 3.805, 11.811], [5.242, 8.067, 8.717], [7.657, 4.027, 10.763], [2.47, 8.164, 13.054], [3.756, 8.474, 9.288], [8.5, 3.417, 5.174], [6.584, 8.789, 8.094], [4.242, 2.077, 11.98], [10.386, 3.931, 11.175], [1.533, 9.385, 7.114], [3.312, 3.668, 7.407], [7.314, 9.8, 9.143], [3.437, 3.559, 14.075], [0.505, 9.265, 9.506], [5.182, 1.82, 7.849], [1.111, 0.831, 12.708], [8.501, 2.319, 12.338], [3.843, 3.564, 12.497], [1.046, 8.33, 8.292], [0.735, 9.975, 11.984], [8.319, 9.437, 23.028], [4.821, 0.373, 24.556], [8.353, 6.599, 20.672], [1.341, 10.369, 19.185], [10.013, 9.172, 18.9], [3.534, 7.152, 16.62], [0.454, 8.66, 14.602], [4.841, 9.174, 20.891], [10.186, 2.57, 20.491], [10.066, 5.305, 22.747], [1.314, 4.186, 23.032], [3.069, 0.049, 22.744], [3.067, 5.297, 22.738], [6.574, 6.304, 18.899], [10.069, 0.054, 22.736], [9.777, 6.57, 18.572], [4.912, 5.111, 19.321], [6.568, 6.773, 24.129], [1.316, 0.371, 24.557], [8.593, 2.782, 14.948], [4.766, -0.032, 19.299], [1.314, 2.813, 24.507], [3.542, 6.547, 18.552], [3.062, 1.117, 18.694], [4.813, 2.815, 24.51], [8.242, 5.105, 19.084], [3.066, 2.771, 22.55], [4.316, 2.514, 16.34], [6.579, 2.482, 20.479], [8.316, 5.625, 24.563], [1.311, 9.144, 20.858], [1.392, 1.364, 20.64], [1.352, 6.715, 20.268], [10.214, 1.226, 18.823], [10.067, 8.028, 22.55], [6.567, 8.026, 22.546], [6.612, 7.698, 20.456], [10.068, 6.775, 24.135], [4.818, 5.624, 24.552], [4.812, 6.601, 20.743], [10.069, 2.778, 22.549], [8.282, 3.92, 20.856], [3.069, 6.77, 24.125], [3.068, 8.023, 22.542], [10.069, 1.521, 24.13], [6.569, 0.054, 22.739], [6.569, 1.519, 24.134], [3.021, 2.604, 20.413], [8.431, 1.417, 20.614], [8.319, 0.372, 24.556], [1.318, 9.436, 23.028], [3.068, 1.52, 24.135], [10.012, 7.75, 20.38], [4.842, 3.911, 20.941], [8.317, 8.067, 24.502], [3.116, 7.764, 20.411], [4.817, 8.065, 24.5], [8.32, 2.813, 24.504], [4.817, 4.182, 23.032], [6.569, 5.301, 22.74], [8.318, 4.188, 23.034], [3.133, 9.116, 18.916], [6.533, 0.957, 19.109], [8.236, 9.176, 20.752], [1.32, 8.065, 24.501], [4.819, 9.436, 23.028], [4.705, 1.423, 20.69], [8.422, 0.145, 19.066], [1.32, 5.624, 24.558], [7.856, 9.074, 16.75], [6.563, 2.775, 22.553], [6.307, 8.933, 18.807], [6.486, 3.778, 18.944], [8.34, 4.538, 17.05], [3.838, 5.292, 16.006], [8.251, 8.502, 13.449], [6.631, 1.547, 15.816], [1.512, 7.05, 16.933], [9.986, 2.764, 16.892], [5.071, 4.58, 12.39], [0.733, 4.448, 16.725], [2.866, 0.753, 16.334], [0.567, 6.251, 12.955], [5.972, 3.913, 15.163], [1.371, 2.009, 16.137], [5.652, 1.242, 13.971], [5.362, 10.313, 16.947], [10.151, 8.132, 16.708], [10.009, 3.852, 18.943], [7.88, 5.119, 15.004], [2.142, 0.225, 13.884], [8.224, 1.291, 17.227], [1.339, 5.284, 18.526], [1.222, 10.024, 17.151]]}, "run_times": ["melt and quench of 2 cells with the learned potential PET-MAD, 64 runs (166 atoms): 2,033 to 5,588 s each on 4 vCPUs (AMD EPYC, Intel Xeon).", "r²SCAN relaxation, 128 runs (166 atoms): 487 to 14,001 s each on 16 vCPUs (AMD EPYC, Intel Xeon).", "HSE06 single point, 4 runs (166 atoms): 531 to 1,068 s each on 16 vCPUs (AMD EPYC, Intel Xeon)."]}